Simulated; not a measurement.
{"material": "amorphous SiO₂/largely crystalline HfO₂ with an oxide layer of 75% P and 25% La", "family": "dipole layers between amorphous silica and largely crystalline hafnia", "design": {"dopant": "La", "codopant": "P", "share": 75}, "added_cations_1e14_per_cm2": {"La": 1.81, "P": 5.44}, "method": "Learned potentials made this structure. NEP89 quenched the two films, and PET-MAD relaxed them, and then, with every mass set to 25 u, melted the middle of the stack at 5000 K, held it at 3200 K for 4.5 ps, cooled it to 1400 K in 9 ps and then to 100 K, and relaxed it. r²SCAN at 500 eV (PAW, Γ point, dipole correction) then relaxed it for up to 12 steps, towards 0.12 eV/Å. Atoms tagged 0 stayed where the potentials put them, and those tagged 2 moved as one body. The undoped stacks' and crystalline oxides' values were calculated beforehand in the DFT code, with the same PAW files. A threshold shift is the vacuum step of a blank, which is the same stack with a layer of HfO₂, less this stack's. In trials with P alone, no chain of bonds joined the silica to the hafnia in 3 of 16 cells. The shift of such a cell is that of two separate faces with the oxide between them, and not of a bonded gate stack.", "check_against_measurements": "This method missed its check: for six elements, differences between mean shifts were 0.32 V off, where 0.25 was allowed and predicting no change gives 0.44. That supports a large change's direction, and not its size. The other quantities are unchecked. No measured shift was compared for P.", "limits": "There is no silicon channel, gate metal or fixed charge, and the layer was put at the interface by hand. The potentials have no explicit long-range electrostatics. PET-MAD's energies favour large dipoles more than r²SCAN's do, so it probably exaggerates differences between layers. The slab's free faces can set its gap. The melt's height is fixed by an assumed volume for each oxide, which the added thickness mostly repeats.", "note": "This is one small glass. Its step scatters from glass to glass by 0.6 to 1.2 V, depending on the layer, so only the mean of many is a prediction. A state's shares are as the DFT code divides it among the atoms, and another division would give other shares.", "zero_of_the_shifts": "The blank only adds HfO₂ to HfO₂, which should shift nothing, yet its vacuum step lies 0.26 ± 0.05 V from that of the stack with no layer, for an unknown cause. So the zero of these shifts is unsure by about that much, and those from the blank were mostly more negative than the measured ones.", "threshold_shift_of_all_cells_V": {"mean": -0.51, "standard_error": 0.103, "cells": 127, "mean_from_the_stack_with_no_layer": -0.246}, "r2SCAN": {"vacuum_step_hafnia_less_silica_eV": 1.251, "slab_gap_eV": 3.01, "highest_filled_state_shares": {"O": 0.94, "Si": 0.0, "Hf": 0.05, "P": 0.0, "La": 0.0}, "lowest_empty_state_shares": {"O": 0.66, "Si": 0.31, "Hf": 0.0, "P": 0.0, "La": 0.02}, "threshold_shift_V": -1.705, "largest_force_left_eV_per_angstrom": 0.048, "dopants": {"La": {"effective_coordination_number": 5.18, "oxygen_bond_angstrom": 2.41, "share_of_its_oxygens_on_Si": 0.3, "share_of_its_oxygens_on_Hf": 0.0}, "P": {"effective_coordination_number": 3.92, "oxygen_bond_angstrom": 1.535, "share_of_its_oxygens_on_Si": 0.25, "share_of_its_oxygens_on_Hf": 0.38}}, "Si_O_Si_bridges": 41, "oxygens_on_one_Si": 13, "O_O_bonds": 0}, "structure_from_the_learned_potentials": {"cell_angstrom": [10.5, 10.5, 31.0], "elements": "O O Si Si Si O O O Si O O Si O O Si O Si O Si Si O O O O O Si O Si O O O O Si O Si Si O O Si O O O O Si O O O O O O Si O O Si O O O O O O Si O Si O Si Si O O O Si Si O O O O O O O Hf O O Hf O Hf O Hf Hf O Hf O Hf Hf O O Hf O O O Hf O O O O O O Hf O O Hf O O Hf O O Hf O Hf O Hf O Hf Hf Hf O Hf O Hf O O O Hf O O O O O O O O O Hf O O Hf O O O O O P P O O O O P O O La O P P O O O O O La O P", "tags": "11100011100110011011101000011110000000100010011110101111001111101011100022111121112122111221121122212221122111211111211112212211121212112211111211111111111111111111111111", "positions_angstrom": [[3.298, 10.037, 10.263], [9.355, 8.741, 11.411], [9.921, 5.422, 10.574], [5.177, 0.056, 7.23], [10.236, 8.836, 7.615], [8.065, 0.122, 8.929], [10.114, 10.122, 16.199], [3.335, 9.364, 12.882], [8.078, 7.893, 10.828], [1.141, 4.42, 8.009], [4.697, 5.555, 6.049], [0.17, 8.941, 17.17], [1.944, 0.543, 15.345], [2.021, 5.082, 5.644], [1.091, 3.98, 6.443], [0.377, 7.619, 16.252], [3.117, 8.868, 11.361], [6.965, 6.523, 7.192], [0.259, 9.299, 10.697], [4.84, 4.711, 9.893], [2.62, 7.839, 14.871], [5.476, 10.496, 8.793], [7.116, 8.473, 9.643], [4.266, 1.364, 6.83], [8.49, 2.088, 7.2], [3.159, 6.142, 6.175], [2.283, 10.496, 5.859], [6.739, 10.067, 9.707], [9.252, 4.005, 10.527], [0.867, 0.336, 10.702], [4.303, 7.811, 11.008], [9.384, 10.019, 6.82], [2.674, 8.983, 6.373], [4.204, 9.258, 6.95], [2.622, 1.268, 6.843], [8.585, 3.684, 6.856], [8.774, 4.814, 8.036], [2.877, 6.382, 7.762], [2.298, 0.777, 10.033], [6.706, 0.15, 6.623], [2.934, 7.616, 5.491], [1.292, 8.655, 7.204], [0.915, 5.972, 14.285], [8.154, 0.487, 7.351], [1.854, 2.555, 6.264], [0.824, 5.923, 9.85], [3.247, 4.888, 9.751], [4.831, 7.328, 13.425], [10.134, 3.868, 13.6], [9.471, 7.399, 7.423], [10.032, 5.497, 13.634], [7.084, 4.106, 6.265], [5.52, 5.648, 11.023], [0.455, 0.954, 15.832], [6.8, 0.192, 11.142], [7.015, 7.486, 11.961], [10.009, 3.853, 6.01], [5.543, 4.683, 8.413], [1.536, 8.389, 11.172], [9.603, 8.618, 18.302], [1.536, 6.835, 15.496], [8.661, 6.572, 9.823], [3.915, 8.481, 14.134], [2.164, 1.002, 8.402], [5.43, 7.021, 11.943], [2.068, 5.464, 8.825], [4.595, 9.362, 15.307], [2.954, 2.015, 10.893], [3.652, 3.84, 12.518], [8.352, 6.4, 8.055], [6.032, 5.204, 6.939], [10.206, 9.215, 9.196], [9.299, 3.261, 23.865], [1.793, 10.122, 23.246], [0.184, 3.018, 19.625], [4.348, 6.99, 20.149], [6.792, 8.019, 19.213], [2.277, 5.917, 16.625], [3.235, 8.522, 23.694], [8.835, 6.041, 14.559], [8.612, 6.331, 20.389], [8.534, 8.841, 19.937], [9.877, 8.606, 25.509], [5.809, 3.596, 22.667], [1.823, 1.527, 25.171], [3.004, 1.486, 23.508], [6.008, 8.191, 17.366], [4.874, 5.557, 22.551], [3.266, 10.258, 16.663], [4.052, 3.304, 23.66], [8.61, 1.343, 23.66], [0.439, 0.085, 21.616], [10.26, 8.636, 21.175], [6.734, 4.678, 24.405], [5.811, 10.339, 22.579], [2.653, 0.142, 20.023], [9.69, 6.956, 23.623], [7.136, 7.669, 25.436], [5.861, 6.542, 24.484], [1.667, 9.471, 17.68], [9.804, 10.097, 23.369], [1.428, 3.478, 23.371], [1.904, 8.574, 25.324], [6.793, 1.881, 22.91], [9.915, 6.027, 12.09], [0.55, 6.848, 25.084], [1.647, 6.738, 23.386], [1.701, 1.663, 21.893], [6.007, 7.52, 21.28], [2.507, 5.079, 21.505], [1.816, 4.953, 25.394], [4.266, 1.549, 19.928], [0.598, 1.934, 17.097], [6.497, 5.488, 13.902], [8.903, 1.89, 19.625], [7.988, 0.202, 20.07], [8.643, 5.166, 23.625], [7.473, 8.899, 21.835], [1.099, 3.577, 21.32], [6.313, 5.592, 20.203], [0.863, 6.943, 21.406], [2.947, 5.098, 23.685], [0.435, 3.31, 25.065], [2.599, 8.251, 21.798], [8.306, 8.465, 24.031], [9.819, 1.345, 25.352], [3.149, 8.622, 19.796], [2.762, 2.972, 19.888], [9.516, 1.594, 21.796], [7.303, 10.259, 24.028], [4.129, 4.999, 20.225], [9.84, 5.136, 25.406], [0.027, 0.496, 19.629], [5.32, 8.314, 23.247], [7.302, 6.757, 23.02], [1.688, 7.215, 19.665], [3.865, 6.689, 24.746], [4.231, 10.446, 23.932], [4.479, 1.277, 21.902], [3.747, 4.834, 18.288], [1.509, 1.611, 18.802], [7.676, 4.42, 21.888], [8.105, 3.865, 19.571], [0.611, 10.195, 24.958], [9.653, 1.755, 12.274], [7.078, 7.162, 15.879], [4.073, 4.423, 15.848], [7.899, 2.728, 13.637], [5.1, 3.188, 10.465], [7.35, 5.83, 15.132], [7.766, 5.069, 20.425], [3.358, 1.323, 17.854], [5.89, 1.297, 18.797], [5.982, 1.665, 16.309], [9.969, 1.717, 14.764], [9.417, 2.484, 13.57], [5.108, 1.815, 12.483], [4.275, 9.05, 18.059], [5.666, 3.309, 14.663], [8.1, 1.652, 17.751], [6.705, 1.051, 17.491], [4.14, 2.689, 11.721], [6.829, 10.03, 17.238], [10.404, 5.11, 21.863], [5.011, 9.353, 20.928], [4.675, 6.658, 16.9], [7.273, 4.62, 16.038], [7.631, 2.299, 11.224], [5.199, 3.366, 20.739], [3.755, 5.455, 16.889]]}, "structure_after_r2SCAN": {"cell_angstrom": [10.5, 10.5, 31.0], "elements": "O O Si Si Si O O O Si O O Si O O Si O Si O Si Si O O O O O Si O Si O O O O Si O Si Si O O Si O O O O Si O O O O O O Si O O Si O O O O O O Si O Si O Si Si O O O Si Si O O O O O O O Hf O O Hf O Hf O Hf Hf O Hf O Hf Hf O O Hf O O O Hf O O O O O O Hf O O Hf O O Hf O O Hf O Hf O Hf O Hf Hf Hf O Hf O Hf O O O Hf O O O O O O O O O Hf O O Hf O O O O O P P O O O O P O O La O P P O O O O O La O P", "tags": "11100011100110011011101000011110000000100010011110101111001111101011100022111121112122111221121122212221122111211111211112212211121212112211111211111111111111111111111111", "positions_angstrom": [[3.31, 9.93, 10.22], [9.37, 8.65, 11.395], [9.906, 5.336, 10.519], [5.177, 0.056, 7.23], [10.236, 8.836, 7.615], [8.065, 0.122, 8.929], [9.88, 9.763, 15.96], [3.317, 9.178, 12.838], [8.07, 7.843, 10.816], [1.141, 4.42, 8.009], [4.697, 5.555, 6.049], [-0.101, 8.614, 16.999], [1.774, 0.092, 15.147], [2.021, 5.082, 5.644], [1.091, 3.98, 6.443], [0.231, 7.294, 16.111], [3.138, 8.732, 11.302], [6.965, 6.523, 7.192], [0.276, 9.21, 10.695], [4.823, 4.644, 9.872], [2.52, 7.637, 14.823], [5.476, 10.496, 8.793], [7.15, 8.422, 9.583], [4.266, 1.364, 6.83], [8.49, 2.088, 7.2], [3.159, 6.142, 6.175], [2.283, 10.496, 5.859], [6.744, 10.006, 9.685], [9.232, 3.927, 10.407], [0.905, 0.231, 10.723], [4.336, 7.686, 10.954], [9.384, 10.019, 6.82], [2.674, 8.983, 6.373], [4.204, 9.258, 6.95], [2.622, 1.268, 6.843], [8.585, 3.684, 6.856], [8.774, 4.814, 8.036], [2.877, 6.382, 7.762], [2.308, 0.678, 10.023], [6.706, 0.15, 6.623], [2.934, 7.616, 5.491], [1.292, 8.655, 7.204], [0.916, 5.713, 14.161], [8.154, 0.487, 7.351], [1.854, 2.555, 6.264], [0.804, 5.906, 9.823], [3.238, 4.866, 9.737], [4.735, 7.086, 13.371], [10.11, 3.638, 13.517], [9.471, 7.399, 7.423], [10.006, 5.269, 13.564], [7.084, 4.106, 6.265], [5.566, 5.526, 10.984], [0.307, 0.555, 15.639], [6.809, 0.067, 11.138], [6.987, 7.434, 11.92], [10.009, 3.853, 6.01], [5.543, 4.683, 8.413], [1.554, 8.268, 11.086], [9.3, 8.247, 18.08], [1.455, 6.575, 15.409], [8.658, 6.532, 9.802], [3.833, 8.24, 14.079], [2.164, 1.002, 8.402], [5.434, 6.867, 11.931], [2.068, 5.464, 8.825], [4.532, 9.066, 15.264], [2.938, 1.92, 10.866], [3.672, 3.782, 12.408], [8.352, 6.4, 8.055], [6.032, 5.204, 6.939], [10.206, 9.215, 9.196], [8.971, 2.804, 23.693], [1.465, 9.665, 23.074], [-0.093, 2.544, 19.452], [4.061, 6.551, 19.999], [6.514, 7.601, 19.013], [2.179, 5.65, 16.526], [2.908, 8.065, 23.522], [8.805, 5.808, 14.473], [8.26, 5.938, 20.261], [8.259, 8.382, 19.767], [9.55, 8.148, 25.337], [5.49, 3.132, 22.527], [1.496, 1.07, 24.999], [2.677, 1.028, 23.336], [5.786, 7.862, 17.184], [4.553, 5.09, 22.37], [3.047, 9.86, 16.555], [3.725, 2.847, 23.488], [8.282, 0.886, 23.488], [0.124, -0.365, 21.461], [9.976, 8.183, 21.001], [6.406, 4.221, 24.233], [5.486, 9.882, 22.419], [2.431, -0.281, 19.839], [9.362, 6.498, 23.451], [6.808, 7.212, 25.264], [5.533, 6.085, 24.312], [1.36, 9.201, 17.542], [9.476, 9.64, 23.197], [1.1, 3.02, 23.199], [1.577, 8.116, 25.152], [6.482, 1.422, 22.725], [9.873, 5.868, 12.047], [0.222, 6.391, 24.912], [1.319, 6.28, 23.214], [1.398, 1.207, 21.7], [5.73, 7.066, 21.114], [2.188, 4.656, 21.325], [1.488, 4.496, 25.222], [4.016, 1.163, 19.766], [0.441, 1.523, 16.903], [6.502, 5.294, 13.661], [8.623, 1.466, 19.519], [7.74, -0.26, 19.892], [8.315, 4.708, 23.453], [7.177, 8.452, 21.661], [0.801, 3.133, 21.144], [6.003, 5.145, 20.013], [0.583, 6.488, 21.214], [2.619, 4.641, 23.513], [0.108, 2.853, 24.893], [2.294, 7.807, 21.628], [7.978, 8.008, 23.859], [9.492, 0.888, 25.18], [2.886, 8.192, 19.663], [2.486, 2.552, 19.715], [9.208, 1.166, 21.638], [6.975, 9.802, 23.856], [3.84, 4.567, 20.082], [9.512, 4.679, 25.234], [-0.243, 0.061, 19.485], [4.992, 7.856, 23.075], [6.968, 6.307, 22.848], [1.404, 6.808, 19.473], [3.538, 6.232, 24.574], [3.903, 9.989, 23.76], [4.177, 0.841, 21.739], [3.604, 4.403, 18.105], [1.251, 1.15, 18.65], [7.348, 3.976, 21.716], [7.854, 3.469, 19.406], [0.284, 9.738, 24.786], [9.598, 1.639, 12.062], [6.958, 6.976, 15.638], [3.861, 4.061, 15.642], [7.876, 2.514, 13.516], [5.047, 3.086, 10.338], [7.28, 5.649, 14.94], [7.453, 4.643, 20.267], [3.157, 0.914, 17.71], [5.7, 1.02, 18.655], [5.839, 1.394, 16.163], [9.938, 1.386, 14.515], [9.39, 2.262, 13.418], [5.117, 1.737, 12.369], [3.986, 8.571, 17.882], [5.638, 3.085, 14.606], [7.927, 1.272, 17.6], [6.509, 0.735, 17.358], [4.135, 2.613, 11.636], [6.559, 9.717, 17.114], [10.096, 4.66, 21.647], [4.73, 8.907, 20.751], [4.616, 6.212, 16.718], [7.152, 4.448, 15.856], [7.562, 2.225, 11.139], [4.905, 2.937, 20.594], [3.624, 5.068, 16.734]]}, "run_times": ["melt and quench of 2 cells with the learned potential PET-MAD, 64 runs (170 atoms): 2,454 to 5,757 s each on 4 vCPUs (AMD EPYC, Intel Xeon).", "r²SCAN relaxation, 128 runs (170 atoms): 108 to 1,222 s each on 16 vCPUs (AMD EPYC, Intel Xeon).", "HSE06 single point, 4 runs (170 atoms): 408 to 921 s each on 16 vCPUs (AMD EPYC, Intel Xeon)."]}